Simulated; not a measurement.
{"material": "amorphous Sb₄₆Sn₁₄Te₂₁S₁₉", "family": "selector and phase-change alloys", "design": {"base": "Sb", "second": "Te", "second_percent": 21, "third": "Sn", "third_percent": 14, "fourth": "S", "fourth_percent": 19}, "nominal_atomic_percent": {"S": 19.0, "Sb": 46.0, "Sn": 14.0, "Te": 21.0}, "method": "One cell of this glass, which learned potentials quenched from the melt and DFT then relaxed. One cell's values scatter about the glass's. The melts were cooled under a load, which was chosen to bring six trial glasses near their measured densities. So fast a quench leaves more disorder than a real glass has, and the composition may really crystallise or unmix. VASP then calculated the cells in r²SCAN+rVV10 at one k-point, without spin. A cell counts as relaxed if no force is over 0.15 eV/Å. A learned potential proposes how the ions follow a strain or a field, and directions in which it slides are pinned. That can leave one cell's modulus a fifth too high. The moduli are Voigt's averages, an upper bound. Neighbours are counted within 0.4 Å of the sum of their covalent radii but not across four-membered rings, and their means are over the atoms. The mean bond length averages each kind of bond's median. The formation energy is from the elements' crystals and molecules, whose runs had their own cutoff and k-meshes, with no correction. The electrons' responses are plain r²SCAN's. The spectrum is of independent electrons on a finer mesh, with the empty bands raised by HSE06's shift. Tauc's line is fitted where α is 100,000 to 400,000 per cm. The index is at 1550 nm, from that spectrum alone. The index leaves out the defects' absorption, below the Tauc gap or under 0.25 eV in r²SCAN. A nearly gapless cell's index can be a fifth from the others'.", "check_against_measurements": {"summary": "Against measurements on chalcogenide films and glasses, this method's mean error, and its root-mean-square error in a change, were: density 3% low and 4% (32 cases, and 1 with no value); Young's modulus 14% low and 20% (32 cases); index 7% high and 11% (18 cases); dielectric constant κ 4% high and 24% (8 cases, and 2 with no value); Tauc gap 22% low and 29% (27 cases). Over amorphous materials of all sorts, they were 1% high and 2% for 50 bond lengths, and 1% high and 13% for 53 coordination numbers. Between like materials the Tauc gap did no better than predicting no change. There were too few cases to judge dielectric constant κ. No formation energy or thermal conductivity was compared.", "properties": {"density": {"bar": "met", "least_change_taken_as_resolved": "10%"}, "Young's modulus": {"bar": "missed, with an error in a change of 20%, against a bar of 13% and 44% for predicting no change", "least_change_taken_as_resolved": "22%"}, "refractive index": {"bar": "missed, with an error in a change of 11%, against a bar of 3.5% and 22% for predicting no change", "least_change_taken_as_resolved": "13%"}, "mean bond length": {"bar": "missed, with an error in a change of 2.7% among films, against a bar of 2% and 22% for predicting no change", "least_change_taken_as_resolved": "4%"}, "mean coordination number": {"bar": "missed, with an error in a change of 13% (15% among films), against a bar of 10% and 69% for predicting no change", "least_change_taken_as_resolved": "17%"}}, "failed": {"Tauc gap, between like materials": "an error in a change of 29%, against a bar of 9% and 24% for predicting no change"}}, "atoms_in_the_cell": {"S": 19, "Sb": 46, "Sn": 14, "Te": 21}, "density_g_per_cm3": 5.614, "youngs_modulus_gpa": 27.319, "mean_coordination": 2.88, "mean_bond_length_angstrom": 2.829, "formation_energy_ev_per_atom": -0.077, "refractive_index": 5.389, "tauc_gap_ev": 0.403, "bulk_modulus_gpa": 20.34, "shear_modulus_gpa": 10.704, "hse06_gap_between_levels_at_gamma_ev": 0.604, "failures": ["It gave no response to a field. The electrons didn't reach self-consistency."], "structure_from_the_learned_potential": {"cubic_cell_side_angstrom": 14.522, "positions_angstrom": {"S": [[8.277, 2.33, 9.041], [13.048, 13.666, 3.997], [13.096, 11.72, 0.08], [10.565, 12.387, 11.857], [10.429, 10.476, 8.806], [11.08, 14.157, 8.683], [9.572, 10.848, 0.978], [9.238, 13.481, 3.649], [12.084, 5.903, 11.402], [11.892, 10.656, 3.513], [10.666, 1.614, 11.656], [6.394, 7.205, 5.566], [8.693, 0.012, 0.472], [14.32, 3.08, 11.443], [13.597, 13.995, 11.488], [5.838, 5.076, 8.732], [7.535, 10.43, 4.232], [13.237, 11.554, 6.883], [4.291, 6.942, 2.099]], "Sb": [[10.406, 13.59, 6.144], [3.863, 5.617, 14.366], [11.462, 12.489, 1.958], [6.432, 0.698, 12.089], [13.212, 4.849, 4.094], [1.008, 12.664, 9.345], [3.448, 4.922, 7.641], [1.536, 7.043, 13.292], [2.609, 14.297, 11.114], [7.301, 2.563, 3.331], [2.225, 2.164, 13.424], [1.83, 13.569, 5.88], [2.465, 5.865, 3.869], [4.29, 12.954, 1.251], [2.278, 1.095, 3.851], [1.334, 9.345, 0.485], [14.497, 7.004, 2.702], [11.422, 5.797, 6.219], [14.392, 5.307, 0.399], [6.16, 3.299, 0.829], [11.548, 10.192, 13.439], [2.081, 8.275, 5.431], [4.942, 13.543, 9.544], [7.067, 9.551, 14.109], [11.507, 9.839, 6.645], [0.475, 14.519, 14.49], [3.36, 11.912, 7.661], [1.643, 13.346, 2.229], [13.978, 5.078, 10.049], [7.104, 7.252, 10.447], [9.716, 1.143, 2.55], [12.231, 12.123, 9.966], [8.24, 11.21, 10.484], [2.133, 3.772, 1.312], [0.184, 0.411, 7.74], [9.01, 8.715, 12.088], [8.756, 5.123, 3.517], [4.679, 1.015, 14.381], [13.14, 7.643, 7.697], [4.167, 7.735, 7.376], [13.893, 1.5, 4.091], [11.447, 8.05, 10.103], [2.027, 2.107, 9.395], [9.902, 6.268, 13.988], [8.34, 2.176, 13.791], [4.047, 9.285, 1.406]], "Sn": [[0.899, 9.768, 7.948], [7.562, 1.783, 6.574], [12.74, 1.436, 10.137], [9.036, 0.034, 10.199], [10.055, 8.987, 2.715], [7.51, 12.151, 2.217], [9.966, 4.131, 10.211], [11.763, 14.202, 13.335], [7.209, 4.998, 6.525], [14.452, 11.553, 4.517], [3.959, 10.425, 11.082], [5.932, 3.064, 10.368], [5.793, 11.766, 5.51], [8.162, 8.818, 6.387]], "Te": [[0.794, 5.293, 6.24], [10.415, 1.877, 5.622], [13.368, 1.834, 1.319], [12.377, 3.671, 8.0], [2.153, 11.422, 13.215], [4.601, 3.941, 5.265], [3.442, 10.364, 3.999], [6.514, 12.002, 12.696], [4.572, 1.43, 8.087], [7.764, 13.4, 7.254], [5.424, 14.083, 3.661], [4.993, 8.208, 12.672], [13.55, 9.593, 11.413], [9.168, 6.543, 8.482], [7.63, 4.881, 12.076], [3.489, 4.258, 11.536], [7.734, 6.662, 1.225], [2.438, 8.063, 9.761], [6.437, 9.859, 8.64], [11.988, 7.9, 0.661], [11.017, 4.435, 2.02]]}}, "structure_relaxed_by_dft": {"cubic_cell_side_angstrom": 14.614, "positions_angstrom": {"S": [[8.405, 2.52, 9.028], [13.104, 13.706, 4.097], [13.453, 12.089, 0.279], [10.603, 12.437, 11.775], [10.6, 10.698, 8.642], [11.215, 14.398, 8.792], [9.675, 10.919, 1.029], [9.383, 13.513, 3.76], [12.123, 6.135, 11.503], [11.989, 10.804, 3.527], [10.745, 1.648, 11.788], [6.483, 7.189, 5.555], [8.619, 0.025, 0.621], [14.061, 3.311, 12.074], [13.616, 14.019, 11.799], [5.723, 5.211, 8.836], [7.486, 10.435, 4.229], [13.577, 11.494, 6.83], [4.134, 7.161, 2.162]], "Sb": [[10.56, 13.674, 6.411], [3.791, 5.767, 0.002], [11.617, 12.764, 2.116], [6.42, 0.46, 12.107], [13.166, 4.864, 4.16], [1.082, 12.85, 9.512], [3.422, 5.171, 7.789], [1.441, 7.105, 13.485], [2.765, 14.614, 11.088], [7.271, 2.638, 3.449], [2.056, 2.387, 13.492], [1.693, 13.584, 5.84], [2.294, 6.013, 3.931], [4.496, 13.186, 1.182], [2.215, 0.989, 3.793], [1.396, 9.511, 0.448], [14.419, 7.164, 2.927], [11.6, 5.71, 6.479], [14.385, 5.437, 0.609], [6.172, 3.306, 0.888], [11.599, 10.291, 13.481], [1.963, 8.471, 5.586], [4.993, 13.67, 9.525], [7.364, 9.481, 14.295], [11.793, 9.841, 6.626], [0.497, 13.966, 14.417], [3.284, 12.01, 7.685], [1.843, 13.255, 2.199], [14.07, 5.098, 10.384], [7.269, 7.356, 10.554], [9.654, 1.151, 2.701], [12.342, 12.245, 9.95], [8.353, 11.424, 10.488], [2.069, 3.85, 1.407], [0.105, 0.369, 7.742], [9.156, 9.027, 12.06], [9.107, 4.883, 3.337], [4.621, 1.134, 14.365], [13.387, 7.613, 7.743], [4.162, 7.933, 7.387], [13.906, 1.417, 3.737], [11.602, 8.125, 10.032], [2.053, 2.062, 9.125], [9.664, 6.442, 14.121], [8.33, 2.148, 13.898], [4.16, 9.43, 1.235]], "Sn": [[0.927, 9.931, 8.286], [7.701, 1.729, 6.629], [13.021, 1.515, 10.523], [9.092, 0.261, 10.225], [10.207, 9.051, 2.74], [7.682, 12.245, 2.26], [10.081, 4.224, 10.414], [11.551, 14.261, 13.447], [7.148, 4.98, 6.565], [0.011, 11.499, 4.34], [4.215, 10.482, 11.136], [5.998, 3.053, 10.317], [5.765, 11.788, 5.519], [8.25, 8.845, 6.319]], "Te": [[0.851, 4.115, 5.639], [10.51, 1.858, 5.719], [13.485, 1.473, 0.925], [12.55, 3.62, 8.253], [2.165, 11.415, 13.082], [4.478, 3.93, 5.497], [3.385, 10.354, 4.044], [6.773, 12.266, 12.821], [4.564, 1.395, 7.848], [7.87, 13.412, 7.327], [5.449, 14.142, 3.68], [5.114, 8.318, 12.946], [13.585, 9.741, 11.429], [9.19, 6.511, 8.591], [7.653, 4.885, 12.234], [3.359, 4.187, 11.802], [7.768, 7.029, 1.493], [2.697, 8.145, 9.934], [6.585, 9.789, 8.722], [11.997, 7.959, 0.521], [10.524, 4.054, 1.039]]}}, "run_times": ["melt and quench on a learned NEP in LAMMPS, and an anneal on PET-MAD-S 1.6, 6 runs (100 atoms): 900 to 1,447 s each on 4 vCPUs (AMD EPYC).", "r²SCAN+rVV10 relaxation in VASP, 6 runs (100 atoms): 1,004 to 1,745 s each on 16 vCPUs (AMD EPYC, Intel Xeon).", "r²SCAN response to a field in VASP (100 atoms): 16,000 s on 16 vCPUs (AMD EPYC).", "r²SCAN+rVV10 elastic constants in VASP, 6 runs (100 atoms): 891 to 1,896 s each on 16 vCPUs (AMD EPYC, Intel Xeon).", "HSE06 levels in VASP, 4 runs (100 atoms): 166 to 231 s each on 16 vCPUs (AMD EPYC).", "r²SCAN optical spectrum in VASP, 4 runs (100 atoms): 451 to 768 s each on 16 vCPUs (AMD EPYC).", "r²SCAN response to a field in VASP, with no result, 3 runs: 176 to 15,445 s each on 16 vCPUs (AMD EPYC)."]}